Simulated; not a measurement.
{"formula": "AsOF", "space_group": "Cc", "property": "lattice thermal conductivity", "of": {"temperature_K": 300}, "method": {"name": "the phonons' Boltzmann equation by relaxation times, with three-phonon and isotope scattering, and wave-like tunnelling between branches, on forces from r²SCAN+rVV10", "program": "The DFT code and phono3py 4.13, with our own scripts for the force constants", "known_error": "In our tests near 300 K, some in PBEsol, crystals that were too anharmonic for this method or had imaginary modes came out at 0.3 to 4 times the measured value."}, "notes": ["The crystal is taken as perfectly ordered, and any mixing of its elements on one kind of site, as in a solid solution, would usually lower the conductivity, and greatly if their masses differ widely.", "Wavevectors q are in the reciprocal axes of the conventional cell.", "The remaining notes are on the crystal's structure and ground state.", "The gap in r²SCAN+rVV10 is typically 20 to 30% too narrow, by our tests."], "caution": "Some of these results are doubtful; see the notes after them.", "values": {"conductivity_W_per_m_K": null}, "structure": {"cell": {"a": 4.548, "b": 9.196, "c": 4.556, "beta": 94}, "sites": [["As", "4a", 0, 0.1186, 0], ["O", "4a", 0.0351, 0.0651, 0.374], ["F", "4a", 0.1078, 0.3839, 0.4615]], "relaxed_in": "r²SCAN+rVV10", "starting_structure": "a calculated one from the Alexandria database"}, "ground_state": {"method": "r²SCAN+rVV10", "program": "dft", "energy_above_hull_meV_per_atom": 0, "magnetic_order": "none"}, "notes_on_the_results": {"notes": ["The conductivity isn't settled, since the fitted force constants give imaginary phonons, among them one of 6i cm⁻¹ at q = (2/13, 0, −1/13) (in the Brillouin zone of Cc), moving the atoms mostly along b, with 65% of its kinetic energy on As, 20% on F and 15% on O, which may be the fit's error or a real instability.", "With the imaginary modes simply left out, phono3py gives 2.1 W/(m K) at 300 K, as a mean over directions, with principal values from 0.66 to 3.9. That is by relaxation times and tunnelling, and without four-phonon scattering. It may be far off, and counts as no value. In our test in DFT, five real crystals with modes of up to 110i cm⁻¹ came out at 0.3 to 1.9 times their measured conductivities.", "A separate calculation of its harmonic spectrum, by frozen waves, found no imaginary mode at its own wavevectors.", "The remaining notes are on the crystal's structure and ground state.", "Learned potentials relaxed some other structures of this formula and put them higher, and DFT didn't calculate them, so one may still be lower."]}, "run_times": {"this_property": ["Drawing of randomly displaced supercells: 2 s on 4 vCPUs (AMD EPYC).", "r²SCAN+rVV10 single point, 246 runs: from 6 s (18 atoms, 2×2×2 k-mesh) to 20 s (30 atoms, 9 k-points) on 4 vCPUs (AMD EPYC), summing to 43 min.", "r²SCAN+rVV10 single point, 2 runs (30 atoms, 16 k-points): 8 s each on 16 vCPUs (AMD EPYC).", "r²SCAN DFPT permittivity and Born charges with their ground state (6 atoms, 90 k-points, further k-points of its own for the field's response): 24 s on 4 vCPUs (AMD EPYC).", "phono3py, harmonic phonons, after a fit of force constants to given forces (6 atoms, 2,366 q-points): 53 s on 16 vCPUs (Intel Xeon).", "phono3py, phonon Boltzmann transport by relaxation times with three-phonon scattering, after a fit of force constants to given forces (6 atoms, 2,366 q-points): 5.5 min on 16 vCPUs (Intel Xeon).", "Together these used 4.7 vCPU-hours."]}}